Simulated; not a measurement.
{"formula": "CdSe", "space_group": "P6_3mc", "property": "the elastic constants, and the bulk, shear and Young's moduli", "method": {"name": "small strains, starting from the crystal as relaxed in rev-vdW-DF2", "program": "VASP 6.6.1", "run_in": "rev-vdW-DF2", "as_run": ["VASP strained the relaxed crystal, in rev-vdW-DF2."], "in_general": "The cell is strained slightly along each independent direction, its atoms are relaxed, and the elastic constants are read from the stresses, in the ground state's own method and magnetic order. The moduli are Hill's means for a dense polycrystal at 0 K. They say how a perfect crystal gives at first, and nothing of when it yields or breaks. Our DFT code, VASP or ABINIT gives the forces and stresses, and our own scripts fit the constants to them. Outside our DFT code they also relax the atoms, and they correct VASP's stress for its cutoff."}, "notes": ["VASP strained the relaxed crystal, in rev-vdW-DF2."], "values": {"bulk_modulus_in_GPa": 48, "shear_modulus_in_GPa": 13, "Young's_modulus_in_GPa": 37}, "structure": {"cell": {"a": 4.344, "c": 7.103}, "sites": [["Cd", "2b", "1/3", "2/3", 0], ["Se", "2b", "1/3", "2/3", 0.3751]], "relaxed_in": "rev-vdW-DF2", "starting_structure": "a measured one from the Crystallography Open Database"}, "notes_on_the_results": {"notes": ["Elastic constants in GPa (atoms relaxed under strains of about 1%, x along a and y in the plane of a and b): C₁₁ = 66.7, C₁₂ = 41.4, C₁₃ = 34.6, C₃₃ = 76.5, C₄₄ = 11.5.", "A polycrystal, by Hill's mean: bulk modulus 47.9 GPa, shear modulus 13.4 GPa, Young's modulus 36.8 GPa, Poisson's ratio 0.37."]}, "run_times": {"this_calculation": ["The learned potential PET-OMat, finite-difference Hessian to precondition DFT's relaxation, 4 runs (4 atoms): 8 s each on 4 vCPUs (AMD EPYC), summing to 32 s.", "VASP, rev-vdW-DF2 relaxation in a fixed cell for the elastic constants, 4 runs (4 atoms, 3,179 k-points): from 1.8 min (2 steps) to 12 min (3 steps) on 16 vCPUs (AMD EPYC), summing to 29 min.", "Together these used 7.8 vCPU-hours."]}}